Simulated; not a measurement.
{"formula": "C20H44Li2N4", "space_group": "P-1", "property": "point defect", "of": {"defect": "Li vacancy"}, "method": {"name": "HSE06 supercell at one k-point, with the atoms held where r²SCAN+rVV10 left them after a search in PBEsol, and corrected for its size", "program": "VASP 6.6.1, with our DFT code for the band gap and the permittivities, and pydefect 0.10.1 for the correction"}, "notes": ["Charges from +3 to −1 were calculated, in a supercell of 140 atoms whose images lie 9.5 Å apart. There, at one mean-value k-point, away from Γ, VASP relaxed 13 defect structures with PBEsol, and then, with r²SCAN+rVV10, the best at each charge that the defect held. A relaxation stops, often at its first step in the second functional, once it is predicted to gain under 4 meV more in the first or 8 meV in the second, and that gain is counted. One that runs out of steps may have up to 50 meV left. The size correction (after Kumagai and Oba) uses a static permittivity of 2.8 to 3.0 by axis.", "The remaining notes are on the crystal's structure and ground state.", "The gap in r²SCAN+rVV10 is typically 20 to 30% too narrow, by our tests."], "caution": "Some of these results are doubtful; see the notes after them.", "values": {"stable_charges": null, "transition_levels": null}, "structure": {"cell": {"a": 7.674, "b": 8.805, "c": 9.04, "alpha": 108.26, "beta": 111.68, "gamma": 91.66}, "sites": [["Li", "2i", 0.0519, 0.3752, 0.0087], ["C", "2i", 0.0004, 0.4388, 0.6948], ["C", "2i", 0.043, 0.2803, 0.5921], ["C", "2i", 0.0923, 0.0109, 0.9886], ["C", "2i", 0.1399, 0.8369, 0.5296], ["C", "2i", 0.1853, 0.5558, 0.8068], ["C", "2i", 0.2572, 0.2382, 0.2498], ["C", "2i", 0.2627, 0.8544, 0.4348], ["C", "2i", 0.2862, 0.6871, 0.3296], ["C", "2i", 0.3513, 0.191, 0.0186], ["C", "2i", 0.4223, 0.709, 0.2486], ["N", "2i", 0.1058, 0.5856, 0.2078], ["N", "2i", 0.1878, 0.1803, 0.0639], ["H", "2i", 0.0647, 0.9706, 0.8536], ["H", "2i", 0.0854, 0.5089, 0.4011], ["H", "2i", 0.1257, 0.3059, 0.5241], ["H", "2i", 0.1324, 0.2267, 0.6822], ["H", "2i", 0.1105, 0.9549, 0.5938], ["H", "2i", 0.1389, 0.2401, 0.2889], ["H", "2i", 0.1625, 0.6755, 0.8745], ["H", "2i", 0.1884, 0.9346, 0.0448], ["H", "2i", 0.1958, 0.9189, 0.3473], ["H", "2i", 0.2186, 0.7887, 0.6291], ["H", "2i", 0.2614, 0.5736, 0.7309], ["H", "2i", 0.2784, 0.5091, 0.9014], ["H", "2i", 0.3062, 0.1407, 0.8811], ["H", "2i", 0.3332, 0.362, 0.3018], ["H", "2i", 0.3532, 0.1608, 0.3032], ["H", "2i", 0.359, 0.6293, 0.425], ["H", "2i", 0.3651, 0.7728, 0.1592], ["H", "2i", 0.4018, 0.9268, 0.5244], ["H", "2i", 0.4165, 0.3176, 0.0637], ["H", "2i", 0.4494, 0.5925, 0.1792], ["H", "2i", 0.4605, 0.1249, 0.077], ["H", "2i", 0.4412, 0.2201, 0.6548]], "relaxed_in": "r²SCAN+rVV10", "starting_structure": "a measured one from the Crystallography Open Database"}, "ground_state": {"method": "r²SCAN+rVV10", "program": "our DFT code", "energy_above_hull_meV_per_atom": 102, "magnetic_order": "none"}, "notes_on_the_results": {"notes": ["VASP then ran HSE06 on two of the defect's structures and on the perfect cell, with the atoms held. Those are the states that were stable in r²SCAN or might become so, and the hybrid hasn't tested any other charge. The valence-band top is the perfect cell's highest level, moved by r²SCAN's step from its k-point to the true top, and the gap of 4.3 eV is HSE06's by our DFT code.", "Its levels in HSE06 aren't settled, since not every run finished soundly.", "Counting from the valence-band top, the study from r²SCAN+rVV10's energies, in the same gap, has (0/−1) at 1.63 eV.", "These further numbers aren't settled. HSE06 has only a state at a charge of −1, and so no level.", "The remaining notes are on the crystal's structure and ground state.", "Its volume ends 6% smaller than in the measured structure from which it began. The calculation leaves out thermal and zero-point expansion."], "on_the_method": {"known_error": "This sort of defect wasn't checked systematically, but donors' levels deeper than 0.1 eV were 0.3 eV from measured ones on average, and anion vacancies' 0.5 eV."}}, "run_times": {"this_property": ["Our DFT code, r²SCAN single point, 2 runs (70 atoms): 7 s (3×3×3 k-mesh) and 21 s (80 k-points) on 16 vCPUs (AMD EPYC).", "Our DFT code, r²SCAN single point with band energies, 3 runs (70 atoms, 3×3×3 k-mesh): from 16 s (bands at 59 k-points) to 35 s (bands at 107 k-points) on 16 vCPUs (AMD EPYC), summing to 73 s.", "Our DFT code, HSE06 single point with band energies (70 atoms, 12 k-points, bands at 3 k-points): 2.4 min on 16 vCPUs (AMD EPYC).", "Our DFT code, r²SCAN single point with band energies (70 atoms, 36 k-points, bands at 4 k-points): 6 s on 16 vCPUs (AMD EPYC).", "Our DFT code, r²SCAN DFPT Γ-point phonons, permittivity and Born charges with their ground state (70 atoms, 3×3×3 k-mesh, further k-points of its own for the field's response): 1.7 min on 16 vCPUs (AMD EPYC).", "pydefect, finite-size charge corrections, 13 runs: 2 to 4 s each on 4 vCPUs, summing to 29 s.", "Its runs, timed or not, include those on the perfect crystal, and the semilocal search for the defect's structures."]}}